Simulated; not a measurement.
{"formula": "RbCuO", "space_group": "I4/mmm", "property": "refractive index and optical absorption", "method": {"name": "r²SCAN by independent particles, moved to HSE06's gap, without excitons, local fields, phonons or spin–orbit coupling", "program": "dft", "known_error": "In our tests on 54 crystals with direct gaps over 1.2 eV, it missed the refractive index measured below the gap by 3% on average, while Abbe numbers were about a quarter too high, and absorption near the edge was often only half the measured."}, "notes": ["The onsets share the error of HSE06's gap. In our tests on 80 compounds of Cu or Ag, HSE06 missed the measured gap by 0.35 eV on average, and was usually too narrow.", "The remaining notes are on the crystal's structure and ground state.", "r²SCAN puts Cu's and Ag's filled d levels too high, so such a compound's gap is typically 0.8 to 1.5 eV too narrow, and can close."], "structure": {"cell": {"a": 9.477, "c": 5.822}, "sites": [["Rb", "8i", 0.3047, 0, 0], ["Cu", "8h", 0.3645, 0.3645, 0], ["O", "8j", 0.2286, 0.5, 0]], "relaxed_in": "r²SCAN", "starting_structure": "a measured one from the Crystallography Open Database"}, "values": {"refractive_index_at_long_wavelengths": 1.86, "electronic_permittivity": 3.47, "refractive_index_at_589_nm": 1.94, "refractive_index_at_589_nm_by_polarisation": {"across c": 1.99, "along c": 1.84}, "birefringence_at_long_wavelengths": 0.115, "birefringence_at_589_nm": 0.154, "abbe_number": 13, "onset_of_direct_absorption_at_1_per_μm_eV": 3.09, "onset_above_band_gap_eV": 0.34, "onset_of_direct_absorption_at_10_per_μm_eV": 3.87, "direct_absorption_at_589_nm_per_μm": 0, "efficiency_of_an_ideal_solar_cell_0.5_μm_thick_by_direct_absorption_percent": 3.2}, "ground_state": {"method": "r²SCAN", "program": "dft", "energy_above_hull_meV_per_atom": 0, "magnetic_order": "none"}, "notes_on_the_results": {"notes": ["Every transition is moved up by 1.24 eV, which makes the least direct gap 2.75 eV, as in HSE06. That is also its band gap, to within 0.02 eV.", "The transition across r²SCAN's least direct gap, at Γ, is forbidden or nearly so: its Kane energy 2|p|²/m is under 0.01 eV. The first transition at that point whose mean Kane energy is 1 eV or more lies 0.33 eV higher.", "Direct absorption that is under 1 per μm, but can still matter in a thick piece, begins at the least direct gap of 2.75 eV.", "Some polarisation reaches 1 per μm at 3.08 eV, and at 3.80 eV all of them do, a spread of 0.72 eV. By axis, it is first reached at 3.08 eV across c and 3.80 eV along c.", "Up to 10 eV, the mean ε₂, smoothed, has peaks of 4.6 at 5.3 eV, 3.1 at 6.4 eV and 2.8 at 7.9 eV.", "Sunlight (AM1.5G) offers 3.6 mA/cm² above the band gap of 2.75 eV, of which a film 500 nm thick on a mirror, with no reflection at its front, absorbs 1.4. With only the radiative loss of a perfect absorber with that gap, a film's efficiency would be 3.2%."]}, "run_times": {"this_property": ["HSE06 single point with band energies (12 atoms, 81 k-points, bands at 4 k-points): 31 s on 16 vCPUs (AMD EPYC).", "r²SCAN single point with independent-particle optics, 2 runs (12 atoms, 81 k-points): 16 s (1 k-point for the optics, 21 empty bands) and 95 s (50 empty bands) on 4 vCPUs (AMD EPYC).", "Together these used 16 vCPU-minutes."]}}